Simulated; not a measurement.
{"formula": "Ba2LuNpO6", "space_group": "Fm-3m", "property": "band gap", "method": {"name": "HSE06, without phonons or spin–orbit coupling", "program": "dft", "known_error": "We have no test on such magnets, and in our tests on four magnetic dioxides of actinides HSE06 missed the measured gap by 0.3 eV on average."}, "notes": ["Whether the gap is direct is judged in the zone of the magnetic cell, which is twice as large as the crystal's primitive cell and folds its bands.", "Spin–orbit coupling, which is left out, splits a partly filled f shell, and may change this gap markedly.", "The remaining notes are on the crystal's structure and ground state.", "A partly filled 5f shell has several states in r²SCAN, and a calculation can end in one that is up to 0.1 eV per atom above the lowest, with another gap and another ranking of the magnetic orders.", "The ground state's moments on neptunium are the spins alone, without the orbital moments that spin–orbit coupling brings. The real moments on neptunium, and their order, may be quite different, or they may vanish.", "r²SCAN puts the filled 5f levels of neptunium too high and the empty ones too low, so the real gap may be much wider than r²SCAN's, as it was by 1.5 to 2 eV in our tests of three dioxides.", "r²SCAN can choose the wrong magnetic order, or give one to a crystal that really has none."], "caution": "The crystal's structure or ground state is in some doubt; see the notes after the results.", "structure": {"cell": {"a": 8.643}, "sites": [["Ba", "8c", 0.25, 0.25, 0.25], ["Lu", "4a", 0, 0, 0], ["Np", "4b", 0.5, 0.5, 0.5], ["O", "24e", 0.2531, 0, 0]], "relaxed_in": "r²SCAN", "starting_structure": "a guess, made by putting other elements into another crystal's structure, and relaxing or resizing it with learned potentials"}, "values": {"band_gap_eV": 3.03, "gap_type": "indirect, but nearly direct", "least_direct_gap_eV": 3.04, "band_gap_with_spin_orbit_eV": null}, "ground_state": {"method": "r²SCAN", "program": "dft", "energy_above_hull_meV_per_atom": 0, "band_gap_eV": 1.05, "band_gap_with_spin_orbit_eV": 0.89, "magnetic_order": "antiferromagnetic"}, "notes_on_the_results": {"notes": ["HSE06 with spin–orbit coupling isn't set up here for magnets. The change that the coupling makes in r²SCAN would leave a gap of 2.87 eV, but what it does to this partly filled shell there needn't hold in HSE06.", "The remaining notes are on the crystal's structure and ground state.", "In its magnetic order, a distortion strains the crystal by up to 0.4% and shifts atoms by up to 0.02 Å, which is averaged out in the structure that is given."]}, "run_times": {"this_property": ["HSE06 single point with band energies, 2 runs (20 atoms, 25 k-points, bands at 4 k-points, spin-polarised): 5.1 to 13 min each on 16 vCPUs.", "PBEsol+U single point, 2 runs (20 atoms, 16 k-points, spin-polarised): 22 to 30 s each on 4 vCPUs (Intel Xeon).", "PBEsol+U search for the lowest filling of the orbitals (20 atoms, 16 k-points, spin-polarised, light settings): 7.6 min on 4 vCPUs (Intel Xeon).", "Together these used 5.5 vCPU-hours."]}}